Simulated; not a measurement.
{"formula": "Ba2PdIrO6", "space_group": "I4/m", "property": "effective masses", "method": {"name": "r²SCAN without spin–orbit coupling or phonons, as the bare bands' conductivity masses, averaged over each edge's carriers at 300 K", "program": "The DFT code and BoltzTraP2 26.3.1", "known_error": "We have no test on magnets, whose masses depend strongly on the functional."}, "notes": ["A carrier's mass is the harmonic mean over directions.", "The distance to the next band is the least at one k-point, among the states within 0.1 eV of the edge.", "The masses are averaged over magnetic domains.", "Spin–orbit coupling on its heavy atoms can change the masses markedly.", "The moments are held in their order, which a real crystal may have lost at 300 K. Another order, even of nearly the same energy, can halve or double a heavy mass.", "The remaining notes are on the crystal's structure and ground state.", "The magnetic orders were compared without spin–orbit coupling, which is strong on Ir, and can change which is lowest.", "r²SCAN can choose the wrong magnetic order, or give one to a crystal that really has none."], "caution": "Some of these results are doubtful; see the notes after them.", "structure": {"cell": {"a": 5.454, "c": 9.514}, "sites": [["Ba", "4d", 0, 0.5, 0.25], ["Pd", "2a", 0, 0, 0], ["Ir", "2b", 0, 0, 0.5], ["O", "4e", 0, 0, 0.2956], ["O", "8h", 0.1957, 0.3161, 0]], "relaxed_in": "r²SCAN", "starting_structure": "a calculated one from the Alexandria database"}, "values": {"electron_mass_mₑ": 2.1, "electron_masses_by_direction_mₑ": {"in the ab plane": 1.9, "along c": 2.9}, "electron_density_of_states_mass_mₑ": 4.2, "effective_density_of_conduction_states_at_300_K_per_cm3": 2.2e+20, "distance_to_the_next_conduction_band_of_its_spin_eV": 0.18, "hole_mass_mₑ": 2.2, "hole_masses_by_direction_mₑ": {"in the ab plane": 1.7, "along c": 5.5}, "hole_density_of_states_mass_mₑ": 2.8, "effective_density_of_valence_states_at_300_K_per_cm3": 1.2e+20, "distance_to_the_next_valence_band_of_its_spin_eV": 0.02}, "ground_state": {"method": "r²SCAN", "program": "dft", "energy_above_hull_meV_per_atom": 52, "magnetic_order": "antiferromagnetic"}, "notes_on_the_results": {"notes": ["The gap of these bands, 0.22 eV, is well under HSE06's, 1.18, but HSE06 can overstate the gaps of such compounds, so either may be the nearer.", "The real crystal may be a metal, without these band edges.", "The magnetic cell is twice as large as the crystal's primitive cell. That folds the bands, so the next band can be the same one, brought from another wavevector.", "The remaining notes are on the crystal's structure and ground state.", "Without a U, the gap in r²SCAN of a compound with moments on an open d shell can be several times too narrow."]}, "run_times": {"this_property": ["r²SCAN single point with band energies, 5 runs (20 atoms, 432 k-points, spin-polarised): from 56 s (bands at 60 k-points) to 89 s (bands at 320 k-points) on 16 vCPUs (AMD EPYC), summing to 6.0 min.", "BoltzTraP2, band interpolation and Boltzmann transport (20 atoms, 14 bands, 583 irreducible k-points): 8 s on 4 vCPUs (Intel Xeon).", "Together these used 97 vCPU-minutes."]}}